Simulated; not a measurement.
{"formula": "InSnTe2", "space_group": "R-3m", "property": "relaxed structure and formation energy", "method": {"name": "r²SCAN+rVV10", "program": "dft"}, "notes": ["A learned potential took the relaxation's first steps, and DFT finished it. No distortion of lower symmetry was looked for, except any that an order of spins or orbitals brings, so the crystal may be unstable against one.", "The values with spin–orbit coupling rest on a further run, with no atom moved. All the others leave it out.", "The hull is built from a list of measured and predicted phases of these elements, in the same method. Most of those were relaxed by a learned potential and then loosely by DFT, which in a few left the potential's cell as it was.", "The states at the Fermi level are averaged over about 0.1 eV.", "The formation energy is relative to fcc In, grey Sn and trigonal Te.", "Our list of phases has no other structure of this formula, so none was compared.", "The relaxed crystal is itself among the listed phases, one from the Materials Project."], "structure": {"cell": {"a": 4.411, "c": 21.816}, "sites": [["In", "3a", 0, 0, 0], ["Sn", "3b", 0, 0, 0.5], ["Te", "6c", 0, 0, 0.251]], "relaxed_in": "r²SCAN+rVV10", "before_relaxation": {"source": "a calculated one from the Materials Project", "space_group": "R-3m", "cell": {"a": 4.465, "c": 21.685}, "sites": [["In", "3a", 0, 0, 0], ["Sn", "3b", 0, 0, 0.5], ["Te", "6c", 0, 0, 0.2509]]}}, "values": {"formation_energy_eV_per_atom": -0.321, "energy_above_hull_meV_per_atom": 40, "cohesive_energy_eV_per_atom": 3.1, "band_gap_eV": 0.0, "states_at_fermi_level_per_eV_per_atom": 0.43, "unenhanced_sommerfeld_coefficient_mJ_per_K2_per_mol_of_atoms": 1.02, "density_g_per_cm3": 6.62, "volume_Å3_per_atom": 30.63, "magnetic_order": "none", "formation_energy_with_spin_orbit_eV_per_atom": -0.312, "band_gap_with_spin_orbit_eV": 0.0, "states_at_fermi_level_with_spin_orbit_per_eV_per_atom": 0.43, "dimensions_of_bonding": 3, "is_polar": false, "nearest_neighbours_Å": {"In–Te": 3.12, "Sn–Te": 3.14}, "neighbours": {"In": "6 Te at 3.12 Å [InTe₆ octahedron]", "Sn": "6 Te at 3.14 Å [SnTe₆ octahedron]", "Te": "3 In at 3.12 Å and 3 Sn at 3.14 Å"}, "lowest_mixture_of_other_formulas": [{"formula": "InTe", "space_group": "R3m", "share_of_atoms": 0.5, "formation_energy_eV_per_atom": -0.439, "structure_is_by_analogy": true}, {"formula": "SnTe", "space_group": "Fm-3m", "share_of_atoms": 0.5, "formation_energy_eV_per_atom": -0.283, "structure_is_from": "the Materials Project"}], "energy_above_that_mixture_meV_per_atom": 40}, "notes_on_the_results": {"notes": ["Through its 6 Te, In shares edges with 6 In and 6 Sn, and corners with 6 Sn. Through its 6 Te, Sn shares edges with 6 In and 6 Sn, and corners with 6 In.", "No lower state came from starting with parallel or opposed spins."], "on_the_method": {"known_error": "On compounds with a large volume per atom in our tests, it missed measured formation enthalpies by 0.06 eV per atom and volumes by 1.7% on average. Its competing phases and elements may have used any of our builds. Put on one zero, their energies agreed within 0.13 meV per atom in nine of ten, but about one magnetic run in fifty ended in another state."}}, "run_times": {"relaxation_and_ground_state": ["The learned potential PET-MAD, first guess at the structure, which DFT may not use (4 atoms): 8 s on 4 vCPUs (Intel Xeon).", "r²SCAN+rVV10 single point, 7 runs: from 3 s (4 atoms, 256 k-points, light settings) to 20 s (8 atoms, 128 k-points, spin-polarised, light settings) on 4 vCPUs, summing to 66 s.", "r²SCAN+rVV10 relaxation, 2 runs (4 atoms, 4 steps): 9 s (338 k-points) and 27 s (1,728 k-points) on 4 vCPUs (Intel Xeon 6975P-C).", "r²SCAN+rVV10 single point with band energies (4 atoms, 392 k-points, bands at 180 k-points): 15 s on 4 vCPUs (Intel Xeon).", "r²SCAN+rVV10 single point with density of states (4 atoms, 1,323 k-points): 24 s on 4 vCPUs (Intel Xeon Platinum 8259CL).", "r²SCAN+rVV10+SOC single point with density of states (4 atoms, 1,323 k-points): 24 s on 4 vCPUs (AMD EPYC 9R45).", "Together these used 12 vCPU-minutes."]}}